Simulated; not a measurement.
{"formula": "Ti3AgC", "space_group": "Pm-3m", "property": "Bader charges", "method": {"name": "r²SCAN, with Bader's analysis of the density", "program": "our DFT code", "known_error": "In our tests on over 100 crystals, our DFT code's and VASP's mean charges of an element differed by 0.01 e in the median, and by about 0.3 e at most, in perchlorates, where our DFT code's match a calculation with all the electrons."}, "notes": ["A Bader charge is not an oxidation state: in a salt it's usually smaller, and in an alloy it also counts how the atoms share the space.", "Our own script averages the atoms' charges, and gives any maximum of the density on a bond between two like atoms of a non-metal or metalloid to those atoms.", "Electrons between the atoms, as in an electride, count as an atom's unless the density has a maximum there."], "values": {"mean_charges_e": {"Ti": 1.43, "Ag": -1.94, "C": -2.34}, "mean_basin_volumes_Å3": {"Ti": 10.7, "Ag": 27.3, "C": 13.9}}, "structure": {"cell": {"a": 4.186}, "sites": [["Ti", "3c", 0, 0.5, 0.5], ["Ag", "1a", 0, 0, 0], ["C", "1b", 0.5, 0.5, 0.5]], "relaxed_in": "r²SCAN", "starting_structure": "a calculated one from the Alexandria database"}, "ground_state": {"method": "r²SCAN", "program": "our DFT code", "energy_above_hull_meV_per_atom": 35, "magnetic_order": "none"}, "run_times": {"this_property": ["Our DFT code, r²SCAN single point with Bader charges (5 atoms, 1,372 k-points): 7 s on 4 vCPUs (AMD EPYC)."]}}